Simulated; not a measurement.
{"material": "amorphous SiO₂/largely crystalline HfO₂ with an oxide layer of 50% Dy and 50% Pr", "family": "dipole layers between amorphous silica and largely crystalline hafnia", "design": {"dopant": "Pr", "codopant": "Dy", "share": 50}, "added_cations_1e14_per_cm2": {"Dy": 3.63, "Pr": 3.63}, "method": "Learned potentials made this structure. NEP89 quenched the two films, and PET-MAD relaxed them, and then, with every mass set to 25 u, melted the middle of the stack at 5000 K, held it at 3200 K for 4.5 ps, cooled it to 1400 K in 9 ps and then to 100 K, and relaxed it. r²SCAN in our DFT code at 500 eV (PAW, Γ point, dipole correction) then relaxed it for up to 12 steps, towards 0.12 eV/Å. Atoms tagged 0 stayed where the potentials put them, and those tagged 2 moved as one body. The undoped stacks' and crystalline oxides' values were calculated beforehand in our DFT code, with the same PAW files. A threshold shift is the vacuum step of a blank, which is the same stack with a layer of HfO₂, less this stack's. The learned potential is poor for open 4f shells, so it melted Y in place of Dy, and only the DFT relaxation tells the two apart. There Dy is trivalent, with its 4f electrons held in the core, so their levels are left out of the gap. The learned potential is poor for open 4f shells, so it melted La in place of Pr, and only the DFT relaxation tells the two apart. There Pr is trivalent, with its 4f electrons held in the core, so their levels are left out of the gap.", "check_against_measurements": "This method missed its check: for six elements, differences between mean shifts were 0.32 V off, where 0.25 was allowed and predicting no change gives 0.44. That supports a large change's direction, and not its size. The other quantities are unchecked. Measured with Dy alone, in other stacks: about −0.25 V from a 1 nm cap, of which an unknown share reached the interface (Van Elshocht et al., Journal of Vacuum Science and Technology B 27, 209, 2009). No measured shift was compared for Pr.", "limits": "There is no silicon channel, gate metal or fixed charge, and the layer was put at the interface by hand. The potentials have no explicit long-range electrostatics. PET-MAD's energies favour large dipoles more than r²SCAN's do, so it probably exaggerates differences between layers. The slab's free faces can set its gap. The melt's height is fixed by an assumed volume for each oxide, which the added thickness mostly repeats.", "note": "This is one small glass. Its step scatters from glass to glass by 0.6 to 1.2 V, depending on the layer, so only the mean of many is a prediction. A state's shares are as our DFT code divides it among the atoms, and another division would give other shares.", "caution": "Some of these results are doubtful; see the notes after them.", "zero_of_the_shifts": "The blank only adds HfO₂ to HfO₂, which should shift nothing, yet its vacuum step lies 0.26 ± 0.05 V from that of the stack with no layer, for an unknown cause. So the zero of these shifts is unsure by about that much, and those from the blank were mostly more negative than the measured ones.", "threshold_shift_of_all_cells_V": {"mean": -0.549, "standard_error": 0.068, "cells": 128, "mean_from_the_stack_with_no_layer": -0.284}, "r2SCAN": {"vacuum_step_hafnia_less_silica_eV": -1.038, "slab_gap_eV": 3.949, "highest_filled_state_shares": {"O": 0.96, "Si": 0.02, "Hf": 0.0, "Pr": 0.01, "Dy": 0.01}, "lowest_empty_state_shares": {"O": 0.47, "Si": 0.01, "Hf": 0.21, "Pr": 0.3, "Dy": 0.01}, "threshold_shift_V": -0.55, "largest_force_left_eV_per_angstrom": 0.03, "dopants": {"Dy": {"effective_coordination_number": 5.18, "oxygen_bond_angstrom": 2.258, "share_of_its_oxygens_on_Si": 0.58, "share_of_its_oxygens_on_Hf": 0.42}, "Pr": {"effective_coordination_number": 4.9, "oxygen_bond_angstrom": 2.432, "share_of_its_oxygens_on_Si": 0.42, "share_of_its_oxygens_on_Hf": 0.53}}, "Si_O_Si_bridges": 41, "oxygens_on_one_Si": 14, "O_O_bonds": 0}, "structure_from_the_learned_potentials": {"cell_angstrom": [10.5, 10.5, 29.0], "elements": "O Si O O Si O O O O O O O Si Si O O Si Si O O Si O O O O O O Si Si O Si Si O Si Si Si O Si O O O Si Si O O O O O Si Si O O Si Si O O O O O O Si O O O O Si O O O O Si O O O O Hf O O Hf O O O O O O O Hf O O O O O O Hf O O O O Hf O O O Hf Hf O O Hf Hf O O O O O O O O Hf O Hf O Hf Hf O Hf O Hf O Hf O Hf Hf O Hf O O Hf O Hf Hf O O Hf O Hf O O Pr Pr O Dy O O O O Pr O O O Dy Pr O Dy O Dy", "tags": "11101010001001110000010010011111101100010101111100010010000101001011001012222211221111222121212211221211112221111112122212222121211121212221121111111111111111111111", "positions_angstrom": [[2.548, 5.668, 9.946], [3.235, 6.315, 13.953], [0.151, 9.359, 12.215], [10.174, 3.996, 5.12], [6.466, 1.433, 16.096], [6.128, 1.006, 5.598], [5.269, 1.513, 9.759], [4.032, 7.667, 8.221], [0.287, 7.834, 7.436], [8.171, 8.088, 7.785], [4.333, 9.722, 12.811], [9.475, 1.37, 5.511], [5.433, 10.312, 6.492], [3.218, 4.295, 9.416], [9.806, 8.706, 9.762], [8.564, 7.888, 11.93], [9.619, 8.668, 8.185], [2.504, 10.096, 6.754], [2.319, 4.42, 5.498], [2.261, 8.677, 5.952], [0.765, 8.012, 5.891], [7.058, 6.917, 9.936], [1.303, 0.606, 6.381], [10.314, 9.224, 5.281], [7.318, 5.611, 12.405], [5.412, 8.695, 6.174], [7.575, 3.194, 5.422], [1.999, 6.717, 11.043], [5.305, 9.35, 11.6], [4.522, 3.967, 10.328], [7.229, 6.969, 11.572], [7.295, 1.295, 11.475], [10.186, 3.986, 9.678], [4.936, 7.294, 6.917], [4.801, 2.484, 10.969], [0.898, 3.269, 10.566], [6.409, 2.52, 7.724], [6.594, 1.3, 8.785], [6.242, 6.45, 7.364], [2.175, 3.08, 9.607], [8.523, 5.543, 8.344], [10.032, 8.217, 11.277], [10.264, 0.127, 6.165], [7.786, 1.337, 9.876], [0.462, 1.847, 11.201], [5.946, 7.898, 12.081], [5.516, 0.129, 15.87], [6.608, 10.331, 11.672], [9.132, 2.937, 5.828], [0.816, 5.0, 5.752], [6.099, 10.469, 7.975], [2.358, 8.168, 10.336], [6.217, 2.586, 6.099], [9.75, 4.507, 8.218], [2.755, 6.717, 12.457], [9.269, 3.171, 7.432], [0.504, 5.069, 7.35], [4.152, 6.164, 6.041], [0.719, 6.55, 5.188], [4.6, 9.342, 10.15], [3.755, 4.588, 6.271], [3.818, 2.323, 18.066], [2.544, 9.824, 8.346], [3.454, 4.271, 7.835], [1.894, 6.087, 14.897], [7.463, 6.754, 8.357], [3.636, 1.89, 11.864], [6.242, 2.556, 11.849], [3.888, 0.28, 6.351], [4.923, 3.544, 5.773], [3.39, 8.748, 9.241], [9.679, 10.195, 7.628], [6.516, 2.072, 17.603], [2.63, 2.361, 21.86], [10.405, 2.353, 22.055], [4.035, 7.602, 22.35], [2.663, 0.604, 23.811], [7.914, 0.605, 23.811], [9.654, 2.449, 15.789], [9.023, 9.331, 18.221], [10.398, 5.849, 22.059], [7.908, 4.104, 23.826], [0.897, 2.219, 19.238], [3.817, 4.113, 20.254], [1.542, 4.77, 18.849], [3.024, 3.626, 16.002], [9.281, 4.1, 22.35], [2.658, 4.101, 23.821], [0.224, 0.598, 23.87], [6.628, 4.221, 19.178], [2.622, 5.847, 21.863], [4.435, 5.287, 13.912], [7.872, 5.847, 21.865], [7.694, 5.871, 19.732], [7.881, 2.363, 21.865], [10.405, 9.348, 22.051], [3.5, 0.524, 20.156], [6.677, 5.297, 15.941], [1.372, 2.352, 23.443], [7.911, 7.6, 23.816], [0.437, 1.07, 16.728], [5.47, 7.607, 23.88], [1.996, 5.094, 16.687], [10.218, 0.604, 18.531], [5.708, 2.655, 15.313], [9.034, 4.12, 20.252], [4.035, 4.104, 22.35], [6.623, 2.355, 23.447], [5.151, 9.352, 22.058], [8.764, 3.934, 14.589], [8.977, 0.72, 20.172], [3.689, 5.696, 17.758], [4.027, 7.67, 20.175], [1.593, 7.379, 19.744], [0.852, 9.682, 19.296], [0.22, 7.601, 23.875], [10.25, 3.955, 18.706], [5.474, 0.604, 23.873], [9.286, 7.598, 22.347], [5.467, 4.104, 23.879], [2.809, 9.195, 19.525], [4.04, 0.606, 22.346], [2.659, 7.6, 23.818], [6.618, 5.853, 23.45], [5.156, 2.356, 22.057], [7.421, 2.198, 19.486], [5.148, 5.855, 22.064], [7.621, 9.301, 19.766], [2.629, 9.351, 21.862], [3.058, 5.937, 19.679], [10.439, 7.782, 18.735], [2.747, 9.272, 17.449], [1.371, 9.348, 23.442], [2.222, 10.111, 14.73], [7.881, 9.351, 21.863], [2.844, 2.387, 19.722], [0.217, 4.099, 23.876], [9.291, 0.6, 22.345], [6.621, 9.352, 23.444], [9.007, 2.385, 18.082], [6.512, 0.427, 19.661], [1.367, 5.848, 23.447], [3.657, 7.686, 14.816], [1.85, 8.388, 15.739], [8.022, 1.16, 15.599], [6.737, 7.558, 19.321], [9.067, 9.794, 14.046], [2.929, 1.281, 16.173], [0.116, 4.103, 16.667], [6.324, 4.305, 13.933], [0.995, 4.224, 11.864], [9.124, 7.588, 20.283], [9.168, 5.925, 18.272], [0.919, 7.039, 17.133], [8.644, 6.327, 15.719], [8.471, 1.423, 12.519], [10.424, 8.444, 15.164], [0.191, 1.908, 14.208], [9.787, 3.214, 12.742], [2.002, 0.412, 12.43], [7.501, 8.208, 14.821], [5.442, 8.873, 14.581], [0.393, 6.84, 11.232], [5.235, 4.026, 17.22]]}, "structure_after_r2SCAN": {"cell_angstrom": [10.5, 10.5, 29.0], "elements": "O Si O O Si O O O O O O O Si Si O O Si Si O O Si O O O O O O Si Si O Si Si O Si Si Si O Si O O O Si Si O O O O O Si Si O O Si Si O O O O O O Si O O O O Si O O O O Si O O O O Hf O O Hf O O O O O O O Hf O O O O O O Hf O O O O Hf O O O Hf Hf O O Hf Hf O O O O O O O O Hf O Hf O Hf Hf O Hf O Hf O Hf O Hf Hf O Hf O O Hf O Hf Hf O O Hf O Hf O O Pr Pr O Dy O O O O Pr O O O Dy Pr O Dy O Dy", "tags": "11101010001001110000010010011111101100010101111100010010000101001011001012222211221111222121212211221211112221111112122212222121211121212221121111111111111111111111", "positions_angstrom": [[2.487, 5.633, 9.894], [3.092, 6.136, 13.871], [0.073, 9.3, 12.21], [10.174, 3.996, 5.12], [6.214, 1.286, 15.927], [6.128, 1.006, 5.598], [5.247, 1.502, 9.726], [4.032, 7.667, 8.221], [0.287, 7.834, 7.436], [8.171, 8.088, 7.785], [4.206, 9.631, 12.788], [9.475, 1.37, 5.511], [5.433, 10.312, 6.492], [3.181, 4.26, 9.405], [9.779, 8.694, 9.76], [8.498, 7.854, 11.913], [9.619, 8.668, 8.185], [2.504, 10.096, 6.754], [2.319, 4.42, 5.498], [2.261, 8.677, 5.952], [0.765, 8.012, 5.891], [7.022, 6.896, 9.923], [1.303, 0.606, 6.381], [10.314, 9.224, 5.281], [7.236, 5.576, 12.382], [5.412, 8.695, 6.174], [7.575, 3.194, 5.422], [1.943, 6.682, 10.982], [5.215, 9.304, 11.598], [4.463, 3.93, 10.349], [7.154, 6.935, 11.557], [7.226, 1.227, 11.472], [10.17, 3.978, 9.677], [4.936, 7.294, 6.917], [4.738, 2.428, 10.95], [0.875, 3.204, 10.526], [6.409, 2.52, 7.724], [6.594, 1.3, 8.785], [6.242, 6.45, 7.364], [2.14, 3.04, 9.549], [8.523, 5.543, 8.344], [9.978, 8.164, 11.26], [10.264, 0.127, 6.165], [7.76, 1.294, 9.894], [0.399, 1.777, 11.113], [5.86, 7.848, 12.048], [5.218, 0.007, 15.761], [6.519, 10.281, 11.697], [9.132, 2.937, 5.828], [0.816, 5.0, 5.752], [6.099, 10.469, 7.975], [2.311, 8.139, 10.3], [6.217, 2.586, 6.099], [9.75, 4.507, 8.218], [2.701, 6.652, 12.388], [9.269, 3.171, 7.432], [0.504, 5.069, 7.35], [4.152, 6.164, 6.041], [0.719, 6.55, 5.188], [4.56, 9.338, 10.134], [3.755, 4.588, 6.271], [3.561, 2.145, 17.913], [2.544, 9.824, 8.346], [3.454, 4.271, 7.835], [1.706, 5.904, 14.744], [7.463, 6.754, 8.357], [3.572, 1.806, 11.809], [6.185, 2.495, 11.84], [3.888, 0.28, 6.351], [4.923, 3.544, 5.773], [3.362, 8.732, 9.231], [9.679, 10.195, 7.628], [6.266, 1.927, 17.425], [2.287, 2.16, 21.666], [10.061, 2.152, 21.86], [3.691, 7.401, 22.156], [2.319, 0.403, 23.617], [7.571, 0.404, 23.617], [9.422, 2.27, 15.629], [8.732, 9.136, 18.022], [10.055, 5.648, 21.865], [7.565, 3.902, 23.631], [0.605, 2.011, 19.048], [3.516, 3.92, 20.078], [1.264, 4.545, 18.686], [2.701, 3.386, 15.812], [8.938, 3.899, 22.156], [2.315, 3.9, 23.626], [-0.12, 0.397, 23.675], [6.318, 4.047, 18.991], [2.278, 5.646, 21.668], [4.252, 5.071, 13.837], [7.528, 5.646, 21.67], [7.389, 5.686, 19.528], [7.538, 2.162, 21.67], [10.062, 9.146, 21.857], [3.184, 0.329, 19.974], [6.474, 5.122, 15.808], [1.029, 2.151, 23.248], [7.568, 7.399, 23.621], [0.167, 0.848, 16.554], [5.126, 7.406, 23.686], [1.73, 4.871, 16.515], [9.921, 0.395, 18.353], [5.488, 2.514, 15.137], [8.716, 3.916, 20.052], [3.691, 3.903, 22.155], [6.28, 2.154, 23.253], [4.808, 9.151, 21.864], [8.577, 3.791, 14.445], [8.674, 0.524, 19.984], [3.404, 5.488, 17.573], [3.72, 7.467, 19.989], [1.293, 7.179, 19.558], [0.556, 9.478, 19.103], [-0.124, 7.4, 23.68], [9.964, 3.751, 18.526], [5.131, 0.403, 23.678], [8.943, 7.397, 22.153], [5.124, 3.902, 23.684], [2.506, 8.996, 19.359], [3.697, 0.404, 22.152], [2.316, 7.399, 23.623], [6.275, 5.652, 23.256], [4.812, 2.155, 21.863], [7.136, 2.023, 19.299], [4.804, 5.654, 21.869], [7.321, 9.115, 19.559], [2.286, 9.15, 21.667], [2.761, 5.732, 19.49], [10.144, 7.583, 18.55], [2.474, 9.09, 17.288], [1.028, 9.147, 23.248], [1.994, 9.89, 14.583], [7.538, 9.15, 21.668], [2.549, 2.203, 19.532], [-0.126, 3.898, 23.682], [8.948, 0.399, 22.15], [6.278, 9.151, 23.25], [8.738, 2.19, 17.888], [6.226, 0.245, 19.448], [1.024, 5.646, 23.252], [3.502, 7.477, 14.772], [1.625, 8.177, 15.582], [7.765, 0.981, 15.419], [6.437, 7.375, 19.126], [8.868, 9.63, 13.939], [2.67, 1.063, 16.058], [-0.157, 3.917, 16.507], [6.188, 4.17, 13.81], [0.98, 4.119, 11.849], [8.816, 7.391, 20.087], [8.877, 5.737, 18.076], [0.631, 6.814, 16.96], [8.496, 6.163, 15.551], [8.421, 1.312, 12.494], [10.212, 8.194, 14.999], [0.079, 1.805, 14.102], [9.707, 3.129, 12.639], [1.869, 0.356, 12.402], [7.311, 8.084, 14.719], [5.249, 8.708, 14.547], [0.336, 6.789, 11.189], [4.991, 3.867, 17.014]]}, "notes_on_the_results": {"known_limit": "Where our DFT code holds a lanthanide's 4f shell in the core, it uses pslibrary's PAW files with an added f projector. That projector was set by agreement with VASP, so a repeat in VASP isn't wholly independent. "}, "run_times": ["melt and quench of 2 cells with the learned potential PET-MAD, 64 runs (164 atoms): 3,172 to 6,674 s each on 4 vCPUs (AMD EPYC, Intel Xeon).", "r²SCAN relaxation in our DFT code, 128 runs (164 atoms): 151 to 1,107 s each on 16 vCPUs (AMD EPYC, Intel Xeon).", "HSE06 single point in our DFT code, 4 runs (164 atoms): 592 to 872 s each on 16 vCPUs (AMD EPYC, Intel Xeon)."]}